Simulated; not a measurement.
{"formula": "Sr8Ru3N8", "space_group": "C2/m", "property": "relaxed structure and formation energy", "method": {"name": "r²SCAN", "program": "dft", "known_error": "On compounds other than oxides and halides in our tests, it missed measured formation enthalpies by 0.06 eV per atom and volumes by 1.6% on average. Its competing phases and elements may have used any of our builds. Put on one zero, their energies agreed within 0.13 meV per atom in nine of ten, but about one magnetic run in fifty ended in another state."}, "notes": ["A learned potential took the relaxation's first steps, and DFT finished it. No distortion of lower symmetry was looked for, except any that an order of spins or orbitals brings, so the crystal may be unstable against one.", "The hull is built from a list of measured and predicted phases of these elements, in the same method. Most of those were relaxed by a learned potential and then loosely by DFT, which in a few left the potential's cell as it was.", "In our tests the cohesive energies of 22 transition metals missed by 0.4 eV per atom on average, and a compound carries its elements' errors in proportion.", "The states at the Fermi level are averaged over about 0.1 eV.", "A label such as Sr1 counts that element's sites, in the structure's order.", "The formation energy is relative to fcc Sr (ferromagnetic in r²SCAN, unlike the real metal; the moments lower that metal by about 8 meV per Sr atom), hcp Ru and N₂ molecules.", "Our list of phases has no other structure of this formula, so none was compared.", "The calculation leaves out spin–orbit coupling, which is strong on Ru, and can change or remove the moments, and with them the order and any gap.", "r²SCAN can give a metal moments that are too large, or that the real one lacks, and can choose the wrong order."], "caution": "Some of these results are doubtful; see the notes after them.", "values": {"formation_energy_eV_per_atom": -0.695, "energy_above_hull_meV_per_atom": 10, "cohesive_energy_eV_per_atom": 4.46, "band_gap_eV": 0.0, "states_at_fermi_level_per_eV_per_atom": 0.5, "unenhanced_sommerfeld_coefficient_mJ_per_K2_per_mol_of_atoms": 1.18, "density_g_per_cm3": 5.04, "volume_Å3_per_atom": 19.37, "magnetic_order": "antiferromagnetic", "kind_of_order_is_decided_in_this_method": false, "net_moment_μB_per_formula_unit": 0.0, "dimensions_of_bonding": 3, "is_polar": false, "nearest_neighbours_Å": {"Ru–N": 1.81, "Sr–N": 2.6}, "neighbours": {"Sr1": "5 N (4 at 2.60 to 2.71 and 1 at 3.19 Å) [distorted SrN₅ square pyramid]", "Sr2 and Sr3": "5 N at 2.66 to 2.90 Å [distorted SrN₅ square pyramid]", "Sr4": "5 N at 2.63 to 2.79 Å", "Ru1": "2 N at 1.81 Å (180° apart)", "Ru2": "3 N (1 at 1.83, 1 at 1.85 and 1 at 1.93 Å) [RuN₃ trigonal plane]", "N1": "1 Ru at 1.81 Å and 5 Sr (4 at 2.60 to 2.67 and 1 at 3.19 Å)", "N2, N3 and N4": "1 Ru at 1.83 to 1.93 Å and 5 Sr at 2.63 to 2.90 Å"}, "shortest_distances_of_other_pairs_Å": {"Sr–Ru": 3.15, "Sr–Sr": 3.6}, "lowest_mixture_of_other_formulas": [{"formula": "Sr3RuN3", "space_group": "P6_3/m", "share_of_atoms": 0.983, "formation_energy_eV_per_atom": -0.717, "structure_is_from": "the Materials Project"}, {"formula": "Ru", "share_of_atoms": 0.018}], "energy_above_that_mixture_meV_per_atom": 10}, "structure": {"cell": {"a": 18.983, "b": 5.312, "c": 7.593, "beta": 105.96}, "sites": [["Sr", "4i", 0.1007, 0, 0.4587], ["Sr", "4i", 0.1669, 0, 0.9699], ["Sr", "4i", 0.3012, 0, 0.6981], ["Sr", "4i", 0.475, 0, 0.2446], ["Ru", "2a", 0, 0, 0], ["Ru", "4i", 0.3135, 0, 0.293], ["N", "4i", 0.0256, 0, 0.7869], ["N", "4i", 0.2216, 0, 0.3337], ["N", "4i", 0.3257, 0, 0.0615], ["N", "4i", 0.4, 0, 0.4977]], "relaxed_in": "r²SCAN", "before_relaxation": {"source": "a calculated one from the Alexandria database", "space_group": "C2/m", "cell": {"a": 19.07, "b": 5.36, "c": 7.621, "beta": 105.69}, "sites": [["Sr", "4i", 0.1004, 0, 0.4569], ["Sr", "4i", 0.1666, 0, 0.9698], ["Sr", "4i", 0.2998, 0, 0.6979], ["Sr", "4i", 0.4749, 0, 0.2428], ["Ru", "2a", 0, 0, 0], ["Ru", "4i", 0.314, 0, 0.2943], ["N", "4i", 0.0253, 0, 0.7838], ["N", "4i", 0.2203, 0, 0.331], ["N", "4i", 0.3242, 0, 0.0588], ["N", "4i", 0.3995, 0, 0.4975]]}}, "notes_on_the_results": {"notes": ["Through its 5 N, Sr1 shares edges with 7 Sr, and corners with 6 Sr (Sr–N–Sr 79 to 167°) and 5 Ru. Through their 5 N, Sr2 and Sr3 each share edges with 6 Sr and 1 Ru, and corners with 8 Sr (Sr–N–Sr 79 to 170°) and 3 Ru. Through its 5 N, Sr4 shares edges with 7 Sr and 1 Ru, and corners with 6 Sr (Sr–N–Sr 102 to 170°) and 3 Ru. Through its 2 N, Ru1 shares corners with 10 Sr. Through its 3 N, Ru2 shares edges with 3 Sr, and corners with 9 Sr.", "The relaxed crystal is itself among the listed phases, one built by analogy with a form of Sr₈Fe₃N₈.", "The magnetic order is undecided, since the lowest states are too close to rank with confidence."]}, "run_times": {"relaxation_and_ground_state": ["The learned potential PET-MAD, first guess at the structure, which DFT may not use (19 atoms): 16 s on 4 vCPUs (AMD EPYC).", "r²SCAN single point (19 atoms, 36 k-points, spin-polarised): 28 s on 4 vCPUs (AMD EPYC).", "r²SCAN single point, 20 runs: from 9 s (19 atoms, 144 k-points, light settings) to 3.3 min (76 atoms, 72 k-points, spin-polarised, light settings) on 16 vCPUs (AMD EPYC), summing to 15 min.", "r²SCAN relaxation, 3 runs (spin-polarised): from 41 s (19 atoms, 135 k-points, 8 steps) to 2.7 min (38 atoms, 60 k-points, 7 steps) on 16 vCPUs (AMD EPYC), summing to 4.8 min.", "r²SCAN single point with band energies (38 atoms, 120 k-points, bands at 184 k-points, spin-polarised): 3.4 min on 16 vCPUs (AMD EPYC).", "Together these used 6.2 vCPU-hours."]}}